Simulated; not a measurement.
{"formula": "CdI2", "space_group": "P3m1", "property": "relaxed structure and formation energy", "method": {"name": "r²SCAN+rVV10", "program": "our DFT code", "known_error": "On layered crystals in our tests, it missed measured formation enthalpies by 0.08 eV per atom and volumes by 1.9% on average. Its competing phases and elements may have used any of our builds. Put on one zero, their energies agreed within 0.13 meV per atom in nine of ten, but about one magnetic run in fifty ended in another state."}, "notes": ["A learned potential took the relaxation's first steps, and DFT finished it. No distortion of lower symmetry was looked for, except any that an order of spins or orbitals brings, so the crystal may be unstable against one.", "The values with spin–orbit coupling rest on a further run, with no atom moved. All the others leave it out. In our tests on six compounds, our DFT code and VASP differed by 0.01 eV per atom on average in the coupling's effect on the formation energy.", "The hull is built from a list of measured and predicted phases of these elements, in the same method. Most of those were relaxed by a learned potential and then loosely by DFT, which in a few left the potential's cell as it was.", "A label such as Cd1 counts that element's sites, in the structure's order.", "The formation energy is relative to hcp Cd and solid I₂.", "The gap of a halide in r²SCAN+rVV10 is typically 25 to 35% too narrow, by our tests.", "With spin–orbit coupling a gap in r²SCAN+rVV10 is usually too narrow, so it needn't be nearer the real one than the gap without."], "caution": "Some of these results are doubtful; see the notes after them.", "values": {"formation_energy_eV_per_atom": -0.71, "energy_above_hull_meV_per_atom": 0, "cohesive_energy_eV_per_atom": 2.12, "band_gap_eV": 2.65, "gap_is_direct": false, "least_direct_gap_eV": 2.81, "density_g_per_cm3": 5.65, "volume_Å3_per_atom": 35.88, "magnetic_order": "none", "formation_energy_with_spin_orbit_eV_per_atom": -0.696, "band_gap_with_spin_orbit_eV": 2.35, "least_direct_gap_with_spin_orbit_eV": 2.59, "dimensions_of_bonding": 2, "is_polar": true, "nearest_neighbours_Å": {"Cd–I": 2.99}, "neighbours": {"Cd1, Cd2, Cd3, Cd4 and Cd5": "6 I at 2.99 Å [CdI₆ octahedron]", "I1, I2, I3, I4, I5, I6, I7, I8, I9 and I10": "3 Cd at 2.99 Å"}, "lowest_mixture_of_other_formulas": [{"formula": "Cd13I28", "space_group": "P3m1", "share_of_atoms": 0.911, "formation_energy_eV_per_atom": -0.645, "structure_is_from": "the Materials Project"}, {"formula": "CdI", "space_group": "P-3m1", "share_of_atoms": 0.089, "formation_energy_eV_per_atom": -0.476, "structure_is_from": "Alexandria"}], "energy_above_that_mixture_meV_per_atom": -80}, "measured": ["Measured on CdI2 (phase not stated): band gap 3.5 eV.", "Measured on CdI2 (phase not stated): cohesive energy 1.82 eV per atom (heats of formation).", "Measured on CdI2 (phase not stated): cohesive energy 1.827 eV per atom (298 K).", "Measured on CdI2 (α (C6), P-3m1): density 5.67 g/cm³.", "Measured on CdI2 (α): density 5.67 g/cm³.", "Measured on CdI2 (phase not stated): formation enthalpy -48 kcal/mol (298 K).", "Measured on CdI2 (hexagonal): formation enthalpy -203.3 kJ/mol, or -0.7024 eV/atom (298 K).", "Measured on CdI2 (hexagonal): formation enthalpy -206 kJ/mol.", "Measured on CdI2 (P63mc): smallest direct gap 3.8 eV (at an unstated temperature, by optical reflectivity, on a single crystal).", "Measured on CdI2 (R-3m): volume 35.47 Å³/atom (diffraction)."], "structure": {"cell": {"a": 4.246, "c": 34.468}, "sites": [["Cd", "1a", 0, 0, 0], ["Cd", "1a", 0, 0, 0.2001], ["Cd", "1a", 0, 0, 0.6], ["Cd", "1b", "1/3", "2/3", 0.4001], ["Cd", "1b", "1/3", "2/3", 0.8], ["I", "1a", 0, 0, 0.45], ["I", "1a", 0, 0, 0.8499], ["I", "1b", "1/3", "2/3", 0.0499], ["I", "1b", "1/3", "2/3", 0.25], ["I", "1b", "1/3", "2/3", 0.6499], ["I", "1c", "2/3", "1/3", 0.1502], ["I", "1c", "2/3", "1/3", 0.3502], ["I", "1c", "2/3", "1/3", 0.5501], ["I", "1c", "2/3", "1/3", 0.7501], ["I", "1c", "2/3", "1/3", 0.9501]], "relaxed_in": "r²SCAN+rVV10", "before_relaxation": {"source": "a calculated one from the Materials Project", "space_group": "P3m1", "cell": {"a": 4.287, "c": 35.915}, "sites": [["Cd", "1a", 0, 0, 0], ["Cd", "1a", 0, 0, 0.1997], ["Cd", "1a", 0, 0, 0.5997], ["Cd", "1b", "1/3", "2/3", 0.3993], ["Cd", "1b", "1/3", "2/3", 0.7997], ["I", "1a", 0, 0, 0.4473], ["I", "1a", 0, 0, 0.8475], ["I", "1b", "1/3", "2/3", 0.048], ["I", "1b", "1/3", "2/3", 0.2475], ["I", "1b", "1/3", "2/3", 0.6475], ["I", "1c", "2/3", "1/3", 0.1518], ["I", "1c", "2/3", "1/3", 0.3514], ["I", "1c", "2/3", "1/3", 0.5518], ["I", "1c", "2/3", "1/3", 0.7518], ["I", "1c", "2/3", "1/3", 0.9519]]}}, "notes_on_the_results": {"notes": ["Through its 6 I, each Cd shares edges with 6 Cd.", "The strongest bonds, judged by their lengths, form layers, and the shortest contact between those is I–I at 4.23 Å.", "Another structure of this formula, one from the Materials Project in space group P6_3mc, is level with the crystal, and has nearly the same volume.", "No moments survive from a start with parallel spins.", "The band gap is indirect, from a point near k = (0.11, 0, 0.11) to L. The least direct gap lies at a point near k = (0.5, 0, 0.33). Here k is in the reciprocal axes of the conventional cell.", "Its band edges weren't searched for again with spin–orbit coupling, so its gap with that may be too wide."]}, "run_times": {"relaxation_and_ground_state": ["The learned potential PET-MAD, first guess at the structure, which DFT may not use (15 atoms): 12 s on 4 vCPUs (AMD EPYC).", "Our DFT code, r²SCAN+rVV10 single point, 2 runs (15 atoms): 8 s (25 k-points) and 20 s (27 k-points, spin-polarised) on 4 vCPUs (AMD EPYC).", "Our DFT code, r²SCAN+rVV10 relaxation, 2 runs (15 atoms): 9 s (144 k-points, 2 steps) and 11 s (27 k-points, 6 steps) on 16 vCPUs (AMD EPYC).", "Our DFT code, r²SCAN+rVV10 single point with band energies, 3 runs (15 atoms, 27 k-points): from 7 s (bands at 21 k-points) to 9 s (bands at 22 k-points) on 16 vCPUs (AMD EPYC), summing to 24 s.", "Our DFT code, r²SCAN+rVV10+SOC single point with band energies (15 atoms, 25 k-points, bands at 10 k-points): 26 s on 16 vCPUs (Intel Xeon).", "Together these used 21 vCPU-minutes."]}}